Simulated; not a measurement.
{"formula": "Ba2AcNpO6", "space_group": "P2_1/c", "property": "relaxed structure and formation energy", "method": {"name": "r²SCAN", "program": "dft", "known_error": "On compounds of Pa to Cm in our tests, with or without rVV10, it missed over 50 measured formation enthalpies by 0.07 to 0.08 eV per atom and 147 volumes by 2.2% on average."}, "notes": ["A learned potential took the relaxation's first steps, and DFT finished it. No distortion of lower symmetry was looked for, except any that an order of spins or orbitals brings, so the crystal may be unstable against one.", "The values with spin–orbit coupling rest on a further run, with no atom moved and the spins started along c. All the others leave it out. With Pa to Cm we haven't tested the coupling's effect on the formation energy against measurement, and it can differ much between functionals and between programs.", "The hull is built from a list of measured and predicted phases of these elements, in the same method. Most of those were relaxed by a learned potential and then loosely by DFT, which in a few left the potential's cell as it was.", "In our tests the cohesive energies of Th to Cm missed by up to 1 eV per atom.", "A label such as O1 counts that element's sites, in the structure's order.", "The formation energy is relative to bcc Ba, fcc Ac, α-Np and O₂ molecules.", "Our list of phases has no other structure of this formula, so none was compared.", "A partly filled 5f shell has several states in r²SCAN, and a calculation can end in one that is up to 0.1 eV per atom above the lowest, with another gap and another ranking of the magnetic orders.", "The moments on neptunium are the spins alone, without the orbital moment, which opposes the spin and is usually as large or larger. The real moments on neptunium, and their order, may be quite different, or they may vanish.", "Actinium and neptunium have no stable isotopes, so this crystal is radioactive.", "Its gap is called direct or indirect in the zone of the magnetic cell, which is twice as large as the crystal's primitive cell and folds its bands. r²SCAN puts the filled 5f levels of neptunium too high and the empty ones too low, so the real gap may be much wider than r²SCAN's, as it was by 1.5 to 2 eV in our tests of three dioxides.", "With spin–orbit coupling a gap in r²SCAN is usually too narrow, so it needn't be nearer the real one than the gap without.", "r²SCAN can choose the wrong magnetic order, or give one to a crystal that really has none."], "caution": "Some of these results are doubtful; see the notes after them.", "structure": {"cell": {"a": 6.324, "b": 6.377, "c": 10.926, "beta": 124.82}, "sites": [["Ba", "4e", 0.2569, 0.0344, 0.7494], ["Ac", "2a", 0, 0, 0], ["Np", "2d", 0.5, 0, 0.5], ["O", "4e", 0.174, 0.0342, 0.2687], ["O", "4e", 0.2718, 0.6888, 0.0443], ["O", "4e", 0.3643, 0.2271, 0.0537]], "relaxed_in": "r²SCAN", "before_relaxation": {"source": "a calculated one from the Alexandria database", "space_group": "P2_1/c", "cell": {"a": 6.359, "b": 6.426, "c": 11.002, "beta": 124.87}, "sites": [["Ba", "4e", 0.2597, 0.0335, 0.7498], ["Ac", "2a", 0, 0, 0], ["Np", "2d", 0.5, 0, 0.5], ["O", "4e", 0.1788, 0.0315, 0.2693], ["O", "4e", 0.2782, 0.6951, 0.0455], ["O", "4e", 0.3591, 0.2298, 0.0531]]}}, "values": {"formation_energy_eV_per_atom": -3.352, "energy_above_hull_meV_per_atom": 6, "cohesive_energy_eV_per_atom": 6.25, "band_gap_eV": 1.16, "gap_is_direct": true, "least_direct_gap_eV": 1.16, "density_g_per_cm3": 7.66, "volume_Å3_per_atom": 18.09, "magnetic_order": "antiferromagnetic", "kind_of_order_is_decided_in_this_method": true, "net_moment_μB_per_formula_unit": 0.0, "formation_energy_with_spin_orbit_eV_per_atom": -3.368, "band_gap_with_spin_orbit_eV": 0.97, "dimensions_of_bonding": 3, "is_polar": false, "nearest_neighbours_Å": {"Np–O": 2.14, "Ac–O": 2.49, "Ba–O": 2.65}, "neighbours": {"Ba": "8 O at 2.65 to 3.23 Å [2 more O at 3.69 to 3.74 Å]", "Ac": "6 O at 2.49 Å [AcO₆ octahedron, angles 87 to 93°]", "Np": "6 O (2 at 2.14, 2 at 2.16 and 2 at 2.18 Å) [NpO₆ octahedron]", "O1": "1 Np at 2.18 Å, 1 Ac at 2.49 Å and 2 Ba at 2.65 and 2.83 Å", "O2": "1 Np at 2.14 Å, 1 Ac at 2.49 Å and 3 Ba (1 at 2.70, 1 at 3.07 and 1 at 3.19 Å)", "O3": "1 Np at 2.16 Å, 1 Ac at 2.49 Å and 3 Ba (1 at 2.69, 1 at 3.00 and 1 at 3.23 Å)"}, "shortest_distances_of_other_pairs_Å": {"Ba–Ac": 3.72, "Ba–Np": 3.72}, "lowest_mixture_of_other_formulas": [{"formula": "Ba3NpO6", "space_group": "P2_1/c", "share_of_atoms": 0.5, "formation_energy_eV_per_atom": -3.199, "structure_is_from": "our own calculations"}, {"formula": "Ac2O3", "space_group": "P-3m1", "share_of_atoms": 0.25, "formation_energy_eV_per_atom": -3.6, "structure_is_from": "the Materials Project"}, {"formula": "BaNpO3", "space_group": "Pnma", "share_of_atoms": 0.25, "formation_energy_eV_per_atom": -3.433, "structure_is_by_analogy": true}], "energy_above_that_mixture_meV_per_atom": 6}, "notes_on_the_results": {"notes": ["The lowest orders that were compared lie within 1 meV per magnetic atom of each other, so in this method the crystal would order only below about 10 K, if at all, unless other pairs of spins couple more strongly.", "Through its 8 O, Ba shares faces with 1 Ac and 1 Np, edges with 4 Ba, 2 Ac and 2 Np, and corners with 6 Ba, 1 Ac and 1 Np. Through its 6 O, Ac shares faces with 2 Ba, edges with 4 Ba, and corners with 2 Ba and 6 Np. Through its 6 O, Np shares faces with 2 Ba, edges with 4 Ba, and corners with 2 Ba and 6 Ac.", "The relaxed crystal is itself among the listed phases, one from Alexandria.", "Its band edges weren't searched for again with spin–orbit coupling, so its gap with that may be too wide."]}, "run_times": {"relaxation_and_ground_state": ["The learned potential PET-OMat, first guess at the structure, which DFT may not use (20 atoms): 7 s on 4 vCPUs (AMD EPYC).", "r²SCAN single point, 4 runs (20 atoms): from 20 s (24 k-points, light settings) to 2.7 min (36 k-points, spin-polarised) on 4 vCPUs (Intel Xeon), summing to 6.0 min.", "r²SCAN single point, 20 runs (spin-polarised): from 27 s (20 atoms, 36 k-points, light settings) to 3.4 min (40 atoms, 18 k-points, light settings) on 16 vCPUs, summing to 31 min.", "r²SCAN relaxation (20 atoms, 36 k-points, spin-polarised, 8 steps): 3.8 min on 16 vCPUs (Intel Xeon).", "r²SCAN single point with band energies, 3 runs (40 atoms, spin-polarised): from 75 s (12 k-points, bands at 11 k-points) to 3.5 min (54 k-points, bands at 46 k-points) on 16 vCPUs (Intel Xeon), summing to 6.8 min.", "r²SCAN+SOC single point with band energies (40 atoms, 12 k-points, bands at 11 k-points): 20 min on 16 vCPUs (Intel Xeon).", "Together these used 17 vCPU-hours."]}}